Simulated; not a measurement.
{"material": "amorphous La₀.₉Be₀.₁O₀.₈₈N₀.₃₈ on GaN", "family": "amorphous insulators on GaN and silicon carbide", "design": {"channel": "GaN", "host": "La", "guest": "Be", "share": 0.1, "nitrogen": 0.3}, "what": "one cell of amorphous La₀.₉Be₀.₁O₀.₈₈N₀.₃₈", "formula": "Be4La38N16O37", "method": "Quenched from the melt with the learned potential PET-MAD, which also gave the vibrations, and relaxed with its cell in r²SCAN (our DFT code). The gap with vibrations is from one snapshot, so its difference from the gap at rest is noisy. A gap is at Γ. It passes over one filled level for every 20 anions, and up to as many empty ones that are spread over fewer than ten atoms. The optical permittivity is from r²SCAN in VASP.", "check_against_measurements": {"summary": "Barriers for holes were compared with 18 photoemission values from three groups, mostly of simple oxides on GaN. A change of insulator within one group's values was 0.63 eV off, against 1.03 eV for predicting no change, but among the metal oxides alone it was hardly better than predicting no change. Barriers for electrons failed the same check (1.6 eV off, no better than no change), and oxynitrides, the interface's own dipole and the other properties are unchecked.", "properties": {"barrier for holes": {"bar": "missed, with an error in a change of 0.63 eV, where 0.5 was allowed and predicting no change gives 1.03", "least_change_taken_as_resolved": "0.65 eV"}}, "failed": {"barrier for electrons": "an error in a change of 1.63 eV, against a bar of 0.50 and 1.60 for predicting no change"}}, "known_limit": "Against 12 measured cases on GaN and SiC, ten of this method's conduction edges were within about 0.8 eV, as often high as low. MgO's was about 3 eV too low, and that of an oxide of Al and Ti 1.5 eV too high. So a change in the barrier for electrons between insulators was no better than predicting none.", "caveats": ["By our own rule, a cell is partly crystallised if its cations' strongest Bragg peak is over half a perfect crystal's. Glassy ones have 0.15 to 0.4 of it, and some lie between.", "The hybrid's gaps of these glasses can miss those of real films by about 2 eV either way. Silica's is 9.9 eV against a measured 8.9 (Afanas'ev and Stesmans, 2000), and MgO's barriers on GaN are 2.3 eV for holes and 0.1 for electrons, against a measured 1.2 and 2.8 (Supardan and colleagues, 2019)."], "quench_ps": 13.8, "partly_crystallised": false, "density_g_cm3": 5.713, "optical_permittivity_zz": 4.873, "gap_ev": {"r2scan": 1.984, "hse06": 2.642, "dielectric_dependent_pbe0": 3.062, "dielectric_dependent_pbe0_with_vibrations": 3.01}, "cations": {"Be": {"anions_around": 3.0, "median_bond_angstrom": 1.646}, "La": {"anions_around": 5.579, "median_bond_angstrom": 2.465}}, "largest_force_left_ev_angstrom": 0.047, "structure_from_learned_potential": {"lattice_angstrom": [[12.05, 0.0, 0.0], [0.0, 12.05, 0.0], [0.0, 0.0, 12.05]], "sites_fractional": [["O", 0.2719, 0.1143, 0.3213], ["Be", 0.5375, 0.6446, 0.2685], ["La", 0.0741, 0.8033, 0.9798], ["La", 0.5662, 0.2492, 0.7567], ["La", 0.4605, 0.4205, 0.4455], ["La", 0.835, 0.257, 0.8804], ["N", 0.4586, 0.2665, 0.3026], ["O", 0.2068, 0.4099, 0.6554], ["La", 0.9908, 0.1975, 0.43], ["O", 0.6177, 0.1417, 0.6012], ["La", 0.055, 0.672, 0.2542], ["La", 0.4463, 0.0654, 0.2303], ["La", 0.336, 0.0392, 0.9541], ["N", 0.2006, 0.7067, 0.0909], ["O", 0.0581, 0.6746, 0.8378], ["La", 0.9192, 0.3664, 0.1762], ["O", 0.6518, 0.0856, 0.27], ["La", 0.6505, 0.2142, 0.1121], ["La", 0.826, 0.3949, 0.6048], ["O", 0.5933, 0.6522, 0.1525], ["O", 0.4665, 0.669, 0.7216], ["N", 0.4011, 0.6323, 0.2794], ["N", 0.7267, 0.921, 0.1034], ["La", 0.9699, 0.676, 0.6668], ["La", 0.1503, 0.9989, 0.2124], ["N", 0.0845, 0.4785, 0.2479], ["La", 0.6552, 0.7074, 0.7356], ["La", 0.376, 0.3109, 0.9745], ["La", 0.0893, 0.3752, 0.7945], ["N", 0.2755, 0.3205, 0.4369], ["O", 0.8451, 0.7482, 0.3147], ["La", 0.0616, 0.1726, 0.0093], ["O", 0.831, 0.2463, 0.3048], ["La", 0.2862, 0.2303, 0.6204], ["La", 0.6534, 0.8795, 0.3251], ["O", 0.4526, 0.3528, 0.6233], ["La", 0.2153, 0.2988, 0.2421], ["N", 0.7135, 0.1174, 0.8359], ["N", 0.3165, 0.9482, 0.1329], ["La", 0.626, 0.9667, 0.9341], ["O", 0.538, 0.362, 0.104], ["O", 0.3511, 0.8766, 0.609], ["O", 0.7155, 0.9494, 0.4875], ["O", 0.7725, 0.4209, 0.0278], ["La", 0.1669, 0.5189, 0.0507], ["La", 0.1541, 0.478, 0.4756], ["O", 0.7276, 0.3583, 0.7588], ["O", 0.0181, 0.9837, 0.0722], ["N", 0.4679, 0.9101, 0.3817], ["La", 0.8922, 0.554, 0.9254], ["La", 0.757, 0.5958, 0.4188], ["La", 0.7764, 0.0351, 0.6638], ["O", 0.2521, 0.4434, 0.8888], ["La", 0.522, 0.9814, 0.5647], ["La", 0.3355, 0.7979, 0.7797], ["O", 0.1936, 0.9234, 0.8431], ["O", 0.8526, 0.1981, 0.0659], ["O", 0.9936, 0.3742, 0.5054], ["O", 0.5006, 0.4206, 0.8609], ["N", 0.9572, 0.6652, 0.0768], ["O", 0.4362, 0.8575, 0.9233], ["O", 0.3428, 0.5551, 0.5288], ["O", 0.3705, 0.1903, 0.8025], ["Be", 0.3589, 0.5328, 0.2167], ["La", 0.6806, 0.2096, 0.4192], ["O", 0.1321, 0.8573, 0.3562], ["La", 0.0726, 0.0184, 0.7264], ["Be", 0.3545, 0.2071, 0.3969], ["La", 0.3735, 0.4955, 0.7267], ["N", 0.2424, 0.1857, 0.0601], ["La", 0.7706, 0.7377, 0.1086], ["O", 0.0282, 0.662, 0.4875], ["O", 0.787, 0.6261, 0.6048], ["O", 0.0186, 0.3859, 0.9918], ["La", 0.2605, 0.9681, 0.461], ["O", 0.6809, 0.411, 0.4602], ["O", 0.8395, 0.192, 0.547], ["La", 0.8559, 0.0486, 0.1858], ["O", 0.9438, 0.8888, 0.6448], ["O", 0.0423, 0.2097, 0.215], ["N", 0.5133, 0.1113, 0.0265], ["La", 0.6058, 0.5145, 0.9975], ["N", 0.0191, 0.1847, 0.8085], ["N", 0.3368, 0.4289, 0.1484], ["Be", 0.4496, 0.3516, 0.1973], ["N", 0.7239, 0.6582, 0.9102], ["N", 0.5966, 0.6792, 0.3886], ["La", 0.418, 0.7185, 0.4565], ["O", 0.9448, 0.4869, 0.7378], ["O", 0.9595, 0.0175, 0.3473], ["La", 0.9487, 0.86, 0.4443], ["O", 0.3915, 0.1232, 0.5002], ["O", 0.6363, 0.8978, 0.7266], ["La", 0.379, 0.7723, 0.1157], ["O", 0.1416, 0.0861, 0.5626]]}, "structure_after_r2scan": {"lattice_angstrom": [[12.363, -0.132, -0.129], [-0.132, 11.974, 0.17], [-0.129, 0.17, 12.041]], "sites_fractional": [["O", 0.2683, 0.1116, 0.3259], ["Be", 0.5524, 0.6445, 0.2736], ["La", 0.0718, 0.8028, 0.9766], ["La", 0.5655, 0.2447, 0.7599], ["La", 0.4609, 0.4155, 0.4504], ["La", 0.8391, 0.2557, 0.8732], ["N", 0.4447, 0.2644, 0.3143], ["O", 0.2121, 0.4164, 0.6572], ["La", 0.9897, 0.1998, 0.4359], ["O", 0.6134, 0.1458, 0.6035], ["La", 0.0615, 0.6678, 0.2474], ["La", 0.4389, 0.0731, 0.23], ["La", 0.3313, 0.0441, 0.9459], ["N", 0.1975, 0.7062, 0.0868], ["O", 0.0474, 0.67, 0.8418], ["La", 0.9225, 0.3619, 0.1757], ["O", 0.647, 0.0972, 0.2578], ["La", 0.6543, 0.1996, 0.0881], ["La", 0.8248, 0.3962, 0.6001], ["O", 0.6428, 0.6138, 0.1931], ["O", 0.4663, 0.667, 0.7425], ["N", 0.4218, 0.6434, 0.2548], ["N", 0.7209, 0.9233, 0.1046], ["La", 0.9608, 0.6729, 0.6661], ["La", 0.1513, 0.0014, 0.2097], ["N", 0.0912, 0.477, 0.2482], ["La", 0.6515, 0.6996, 0.7353], ["La", 0.3791, 0.3127, 0.9776], ["La", 0.0886, 0.3845, 0.7888], ["N", 0.2667, 0.3166, 0.4419], ["O", 0.838, 0.7636, 0.3187], ["La", 0.0647, 0.1795, 0.0091], ["O", 0.8399, 0.2522, 0.3122], ["La", 0.278, 0.2308, 0.6262], ["La", 0.6528, 0.8933, 0.323], ["O", 0.4504, 0.3503, 0.6282], ["La", 0.2181, 0.3021, 0.2459], ["N", 0.7166, 0.1128, 0.8414], ["N", 0.3108, 0.9521, 0.1309], ["La", 0.6198, 0.9594, 0.93], ["O", 0.5408, 0.344, 0.1147], ["O", 0.3522, 0.8669, 0.6034], ["O", 0.7003, 0.9778, 0.4806], ["O", 0.7727, 0.4131, 0.0243], ["La", 0.1732, 0.5149, 0.0481], ["La", 0.1572, 0.4799, 0.4784], ["O", 0.7266, 0.3492, 0.7503], ["O", 0.0163, 0.9823, 0.0682], ["N", 0.4704, 0.9216, 0.3757], ["La", 0.8908, 0.553, 0.9297], ["La", 0.7427, 0.599, 0.4064], ["La", 0.7693, 0.0344, 0.6614], ["O", 0.2566, 0.4501, 0.8884], ["La", 0.5171, 0.984, 0.561], ["La", 0.3307, 0.7928, 0.776], ["O", 0.1907, 0.921, 0.8348], ["O", 0.8598, 0.1968, 0.0637], ["O", 0.0013, 0.3733, 0.5234], ["O", 0.5086, 0.4174, 0.8683], ["N", 0.9549, 0.6702, 0.082], ["O", 0.4261, 0.865, 0.9163], ["O", 0.3505, 0.5585, 0.5205], ["O", 0.3637, 0.196, 0.8043], ["Be", 0.3775, 0.5376, 0.2047], ["La", 0.6852, 0.206, 0.4155], ["O", 0.1347, 0.8566, 0.3535], ["La", 0.0609, 0.0183, 0.7295], ["Be", 0.3466, 0.2041, 0.4038], ["La", 0.3803, 0.492, 0.7299], ["N", 0.2428, 0.1888, 0.0607], ["La", 0.7765, 0.7401, 0.1123], ["O", 0.0369, 0.6631, 0.4976], ["O", 0.7842, 0.6223, 0.5994], ["O", 0.0216, 0.3906, 0.9883], ["La", 0.2518, 0.9698, 0.4701], ["O", 0.676, 0.4098, 0.4567], ["O", 0.8403, 0.1902, 0.5499], ["La", 0.8631, 0.0428, 0.1795], ["O", 0.9374, 0.888, 0.641], ["O", 0.0456, 0.212, 0.2126], ["N", 0.5104, 0.1066, 0.0078], ["La", 0.613, 0.5072, 0.0124], ["N", 0.0242, 0.1912, 0.8079], ["N", 0.348, 0.4291, 0.1489], ["Be", 0.4523, 0.3453, 0.2043], ["N", 0.723, 0.6563, 0.9172], ["N", 0.5906, 0.6908, 0.3992], ["La", 0.4124, 0.7266, 0.4358], ["O", 0.9339, 0.4824, 0.7452], ["O", 0.961, 0.0187, 0.3476], ["La", 0.9584, 0.8555, 0.4417], ["O", 0.379, 0.12, 0.5115], ["O", 0.635, 0.8916, 0.722], ["La", 0.3701, 0.7826, 0.105], ["O", 0.134, 0.0805, 0.5675]]}, "run_times": ["r²SCAN and HSE06 on the channel's crystal in our DFT code (4 atoms): 11 s on 16 vCPUs (Intel Xeon).", "melt, quench and vibrations of the glass with PET-MAD, 6 runs (95 atoms): 793 to 861 s each on 4 vCPUs (Intel Xeon).", "r²SCAN relaxation of the glass in our DFT code, 6 runs (95 atoms): 405 to 905 s each on 16 vCPUs (Intel Xeon).", "levels of the glass in our DFT code, once with HSE06 and twice with dielectric-dependent PBE0, 6 runs (95 atoms): 478 to 584 s each on 16 vCPUs (Intel Xeon).", "melt and quench of the insulator on the channel with PET-MAD, 10 runs (282 atoms): 1,206 to 2,234 s each on 16 vCPUs (AMD EPYC).", "r²SCAN relaxation of the stack in our DFT code, 10 runs (372 atoms): 878 to 3,690 s each on 16 vCPUs (Intel Xeon)."]}